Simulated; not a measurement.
{"step": "MoO2Br2* → MoO2Br* + Br*", "face": "Mo₃Si(110)", "about": "Part of a network of reactions for the thermal atomic layer deposition of Mo3Si on itself. The slab was cut from the crystal at rev-vdW-DF2's lattice (a = 4.891 Å), and is 6.7 Å thick, with its lowest 44% of atoms held and Si outermost. In rev-vdW-DF2 it had the lowest surface energy of 15 endings of 5 low-index faces that aren't polar, each in its smallest cell, at chemical potentials midway between those of the film's equilibria with its two neighbouring solids. In rev-vdW-DF2's tests of this slab with Cl, CO and an adatom, a finer k-mesh than the energies' moved an energy of adsorption by up to 0.008 eV (0.5%), a wider cell (where the site was the same) by 0.005 eV (0.3%), and more held layers by 0.05 eV (3.1%), where the percentages are of those energies' mean size.", "method": "Plane-wave PAW DFT in our DFT code. rev-vdW-DF2 made the structures and vibrations, from starts that learned potentials proposed, and r²SCAN+rVV10, optB88-vdW and RPBE are single points on those structures. optB88-vdW is close kin to rev-vdW-DF2, so their agreement shows little, and RPBE has no dispersion, so it binds large fragments too weakly. A star marks what is adsorbed. Each fragment is alone in its cell on a clean face, where a film that grows is crowded and rough. Energies are electronic, with no zero-point energy unless they say so. The slab is Mo48Si24, with its lowest 32 atoms held, in a cell of 1.35 nm² by 22.5 Å, with a dipole correction. Its k-mesh is 2×2 shifted for structures and 3×3 shifted for energies, which are extrapolated from a Gaussian smearing of 0.2 eV. Each energy had a search for lower electronic states. rev-vdW-DF2's also tested for a magnet, and the other methods have spin only where it found one. Wavenumbers are with the slab held still, so by the reduced mass the stretch of a bond to one of its atoms is too low, by up to about half where that atom is much the lighter. Reactants and products are each at their lowest found, and apart, from runs that aren't among those timed here. For a metal complex that any cycle doses, a whole silane, H2, O2, O3 and N2O, that is only among the forms in which it lands from the gas. Free molecules and solids were relaxed in rev-vdW-DF2 too, in cells and meshes of their own, and each method has one cutoff for them and the slab. Atoms count as bonded within 1.22 times the sum of their covalent radii plus 0.1 Å, and hollows of different stacking aren't told apart.", "search": "The learned potential PET-MAD began 18 scans and 40 guesses with the bonds half made, and refined the lowest, which it also tried at 24 other places. Another learned potential climbed from 32 copies of the lowest tops. DFT tried 4 of the lowest paths, and a lower one may exist. Moves between sites and conformers are taken to be faster than the step. One calculator jumped between all these structures, which is the likely cause of any warning on its trajectory's energy.", "known_errors": ["Against 15 barriers of small molecules on Ru, Rh, Ir and NiAl, derived from measurements (three are those of functionals that match molecular beams, one of them RPBE), the mean absolute error was 0.41 eV (46% of the mean size) in rev-vdW-DF2, 0.50 (55%) in r²SCAN+rVV10, 0.35 (39%) in optB88-vdW and 0.16 (18%) in RPBE. On average rev-vdW-DF2 put the 7 from the gas 0.56 eV (77%) too low, the 5 splittings on the surface 0.29 eV (31%) too low and the 3 recombinations 0.28 eV (22%) too high. In rev-vdW-DF2, 29 differences between them of over 0.2 eV (0.87 on average) were 58% off, and 86% had the right sign. So rev-vdW-DF2 missed our pass mark (0.2 eV and 25%, with differences under 50% off and 85% right in sign). RPBE met it. Trends between faces are barely tested. No measured case had a halogen, a precursor or a large ligand, or was on Mo or a silicide.", "In all 26 whole reactions that were checked against tabulated enthalpies (of metal halides, carbonyls and RuO₄), all four methods put the way from the gaseous precursor to the film too far uphill, by a mean 1.6 to 1.9 eV a molecule (47% to 57% of the mean size). Their spread doesn't show this error, and how it's shared among the steps is unknown.", "A random 162 steps were searched again on PET-MAD alone, about three times as hard and from another seed. In rev-vdW-DF2 its top was over 0.1 eV lower (about 14% of a typical barrier) in 24, and that much higher in 11. Only 10 of the lower ones were converged saddles that lead to the products, and those were at most 0.5 eV lower.", "As a test of the program alone, VASP made r²SCAN+rVV10 single points on the same structures for 1099 steps of smaller fragments without spin. Its barriers differed from our DFT code's by a mean 0.004 eV (0.6% of their mean size), and by at most 0.03."], "outcome": "The top is a saddle that was converged on DFT's forces, with a negative curvature along its mode. DFT relaxations from its two sides gave the structures before and after it. Those could stop at 0.05 eV/Å, so either may be a shelf and no true minimum.", "top_above_the_reactants_eV": {"rev-vdW-DF2": 0.5, "r²SCAN+rVV10": 0.57, "optB88-vdW": 0.48, "RPBE": 0.26, "range": "0.31 eV, 69% of their mean size (0.09 eV without RPBE)"}, "top_above_the_free_molecule_eV": {"rev-vdW-DF2": -2.88, "r²SCAN+rVV10": -3.05, "optB88-vdW": -2.86, "RPBE": -1.06, "range": "1.99 eV, 81% of their mean size (0.19 eV without RPBE)", "signs": "agree"}, "reaction_energy_eV": {"rev-vdW-DF2": 0.05, "r²SCAN+rVV10": 0.08, "optB88-vdW": 0.06, "RPBE": -0.27, "range": "0.35 eV, 304% of their mean size (0.03 eV without RPBE)", "signs": "differ, but only by RPBE's"}, "rates": {"about": "By transition-state theory, at kT/h over the highest in free energy of the top and the two sides, with no tunnelling, diffusion or count of equivalent paths. Where two fragments meet, a constant is per site, and is to be multiplied by both coverages. The adsorbate's atoms vibrate harmonically on a rigid slab, with imaginary modes and those under 50 cm⁻¹ raised to that, which understates the entropy of what is loosely bound.", "°C": [200, 300, 400], "forward": {"rev-vdW-DF2_zero_point_change_to_the_top_eV": -0.03, "rev-vdW-DF2_prefactor_over_the_top_at_300_°C_per_s": "1.0e+13", "log10_rate_constant_per_s": {"rev-vdW-DF2": [8.0, 8.9, 9.5], "r²SCAN+rVV10": [7.2, 8.3, 9.0], "optB88-vdW": [8.2, 9.0, 9.7], "RPBE": [10.5, 10.9, 11.3], "range": [3.3, 2.6, 2.3], "range_without_RPBE": [1.0, 0.7, 0.7]}}, "backward": {"rev-vdW-DF2_zero_point_change_to_the_top_eV": -0.01, "rev-vdW-DF2_prefactor_over_the_top_at_300_°C_per_s": "2.7e+12", "log10_rate_constant_per_s": {"rev-vdW-DF2": [7.8, 8.6, 9.2], "r²SCAN+rVV10": [7.4, 8.3, 8.9], "optB88-vdW": [8.1, 8.8, 9.4], "RPBE": [6.9, 7.9, 8.6], "range": [1.2, 0.9, 0.8], "range_without_RPBE": [0.7, 0.5, 0.5]}}, "from_the_gas": {"about": "Of an ideal gas that is trapped at every collision, and then either leaves or takes this step, on 15 sites a nm².", "collisions_per_site_and_s_at_10_Pa": [4800.0, 4300.0, 4000.0], "log10_chance_per_collision": {"rev-vdW-DF2": [0.0, 0.0, 0.0], "r²SCAN+rVV10": [0.0, 0.0, 0.0], "optB88-vdW": [0.0, 0.0, 0.0], "RPBE": [0.0, 0.0, 0.0], "range": [0.0, 0.0, 0.0], "range_without_RPBE": [0.0, 0.0, 0.0]}}}, "in_rev-vdW-DF2": {"apart": {"MoO2Br2*": "Mo to 3 Mo and 3 Si; Br to 1 Mo (×2); O to 1 Mo and 1 Si (×2)", "MoO2Br*": "Mo to 3 Mo and 2 Si; Br to 1 Mo and 1 Si; O to 1 Si; O to 1 Mo and 1 Si", "Br*": "Br to 1 Mo and 1 Si"}, "along_the_path": {"before": {"eV_against_the_top_on_the_structures_mesh": -0.3, "parting_Mo1–Br3_Å": 2.75, "bonded": "Mo to 3 Mo and 2 Si; Br to 1 Mo; Br to 1 Mo and 1 Si; O to 1 Mo and 1 Si; O to 1 Si"}, "top": {"eV_against_the_top_on_the_structures_mesh": 0.0, "parting_Mo1–Br3_Å": 4.01, "bonded": "Mo to 3 Mo and 2 Si; Br to 1 Mo (×2); O to 1 Mo and 1 Si; O to 1 Si"}, "after": {"eV_against_the_top_on_the_structures_mesh": -0.11, "parting_Mo1–Br3_Å": 4.6, "bonded": "Mo to 3 Mo and 2 Si; Br to 1 Mo; Br to 1 Mo and 1 Si; O to 1 Mo and 1 Si; O to 1 Si"}}, "at_the_top": {"bonds_to_the_slab_Å": {"Mo1–Si(s)": [2.48, 2.66], "Mo1–Mo(s)": [2.68, 2.75, 3.11], "Br2–Mo(s)": [2.75], "Br3–Mo(s)": [2.65], "O4–Si(s)": [1.76], "O4–Mo(s)": [2.29], "O5–Si(s)": [1.68]}, "own_bonds_Å": {"Mo1–Br2": 2.83, "Mo1–O4": 1.98, "Mo1–O5": 1.95}, "bader_charge_e": -2.49, "bader_charges_e": {"Mo1": 1.07, "Br2": -0.46, "Br3": -0.5, "O4": -1.31, "O5": -1.3}, "work_function_eV": {"clean": 4.7, "with_it": 5.32}, "d_band_centre_of_the_bonded_atoms_when_clean_eV": -0.33, "largest_move_of_a_slab_atom_Å": 0.17, "wavenumbers_cm-1": "34i 42 56 75 102 133 145 158 188 200 242 415 498 507 635", "structure_Å": "Mo1 0.00 0.00 1.00; Br2 2.46 0.83 2.13; Br3 -1.31 3.63 2.09; O4 -1.97 -0.12 1.16; O5 0.87 -1.62 1.65; Mo(s) -1.16 1.27 -1.59; Mo(s) 0.84 -0.17 -1.54; Mo(s) -1.64 -1.48 -0.64; Si(s) 0.85 2.12 0.05; Si(s) 0.79 -2.40 0.17; Mo(s) 3.24 1.12 -0.49; Mo(s) -0.81 3.96 -0.49; Si(s) -3.21 0.53 0.10"}}, "doubts": ["Some of these results are doubtful; see the notes after them."], "notes_on_the_results": {"doubts": ["On PET-MAD the molecule broke as it landed in 17 of 112 tries, so it probably also has a faster way to split than this one."]}, "run_times": ["a search for a fragment's poses with the learned potential PET-MAD (77 atoms): 1,383 s on 16 vCPUs (AMD EPYC).", "a search for a step's saddles with the learned potential PET-MAD (77 atoms): 792 s on 16 vCPUs (AMD EPYC).", "rev-vdW-DF2 search for a saddle and its ends in our DFT code, with the learned potential PET-MAD choosing the steps, 2 runs (77 atoms): 573 to 980 s each on 16 vCPUs (AMD EPYC).", "rev-vdW-DF2 relaxation of a slab in our DFT code (72 atoms): 31 s on 16 vCPUs (AMD EPYC).", "rev-vdW-DF2 single point on a slab in our DFT code, with a search for lower electronic states, 3 runs (72 to 77 atoms): 19 to 366 s each on 16 vCPUs (AMD EPYC).", "r²SCAN+rVV10 single point on a slab in our DFT code, with a search for lower electronic states, 2 runs (72 to 77 atoms): 95 to 223 s each on 16 vCPUs (AMD EPYC).", "optB88-vdW single point on a slab in our DFT code, with a search for lower electronic states, 2 runs (72 to 77 atoms): 30 to 74 s each on 16 vCPUs (AMD EPYC).", "RPBE single point on a slab in our DFT code, with a search for lower electronic states, 2 runs (72 to 77 atoms): 39 to 59 s each on 16 vCPUs (AMD EPYC).", "searches for saddles and their ends with a learned potential, and not DFT (77 atoms): 26 s on one shared H100.", "rev-vdW-DF2 force constants of an adsorbate by finite differences in our DFT code (77 atoms): 597 s on 16 vCPUs (AMD EPYC)."]}